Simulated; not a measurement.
{"formula": "Hf2V3Ni", "space_group": "R-3m", "property": "relaxed structure and formation energy", "method": {"name": "r²SCAN", "program": "dft", "known_error": "On alloys and other crystals with few anions or none in our tests, it missed measured formation enthalpies by 0.05 eV per atom and volumes by 1.5% on average. Its competing phases and elements may have used one too. Put on one zero, their energies agreed within 0.13 meV per atom in nine of ten, but about one magnetic run in fifty ended in another state."}, "notes": ["A learned potential took the relaxation's first steps, and DFT finished it. No distortion of lower symmetry was looked for, except any that an order of spins or orbitals brings, so the crystal may be unstable against one.", "The values with spin–orbit coupling rest on a further run, with no atom moved. All the others leave it out.", "The hull is built from a list of measured and predicted phases of these elements, in the same method. Most of those were relaxed by a learned potential and then loosely by DFT, which in a few left the potential's cell as it was.", "In our tests the cohesive energies of 22 transition metals missed by 0.4 eV per atom on average, and a compound carries its elements' errors in proportion.", "The states at the Fermi level are averaged over about 0.1 eV.", "The formation energy is relative to hcp Hf, bcc V and ferromagnetic fcc Ni.", "Our list of phases has no other structure of this formula, so none was compared."], "structure": {"cell": {"a": 5.02, "c": 12.794}, "sites": [["Hf", "6c", 0, 0, 0.3738], ["V", "9d", 0.5, 0, 0.5], ["Ni", "3a", 0, 0, 0]], "relaxed_in": "r²SCAN", "before_relaxation": {"source": "a calculated one from the Alexandria database", "space_group": "R-3m", "cell": {"a": 5.041, "c": 12.879}, "sites": [["Hf", "6c", 0, 0, 0.3738], ["V", "9d", 0.5, 0, 0.5], ["Ni", "3a", 0, 0, 0]]}}, "values": {"formation_energy_eV_per_atom": -0.166, "energy_above_hull_meV_per_atom": 1, "cohesive_energy_eV_per_atom": 5.4, "band_gap_eV": 0.0, "states_at_fermi_level_per_eV_per_atom": 0.89, "unenhanced_sommerfeld_coefficient_mJ_per_K2_per_mol_of_atoms": 2.1, "density_g_per_cm3": 10.14, "volume_Å3_per_atom": 15.51, "magnetic_order": "none", "formation_energy_with_spin_orbit_eV_per_atom": -0.17, "band_gap_with_spin_orbit_eV": 0.0, "states_at_fermi_level_with_spin_orbit_per_eV_per_atom": 0.9, "dimensions_of_bonding": 3, "is_polar": false, "nearest_neighbours_Å": {"V–V": 2.51, "V–Ni": 2.58, "Hf–Ni": 2.94}, "neighbours": {"Hf": "3 Ni at 2.94 Å, 9 V (6 at 2.98 and 3 at 3.02 Å) and 4 Hf (3 at 3.08 and 1 at 3.23 Å)", "V": "4 V at 2.51 Å, 2 Ni at 2.58 Å and 6 Hf (4 at 2.98 and 2 at 3.02 Å) [icosahedron]", "Ni": "6 V at 2.58 Å and 6 Hf at 2.94 Å [icosahedron]"}, "lowest_mixture_of_other_formulas": [{"formula": "V", "share_of_atoms": 0.5}, {"formula": "HfNi", "space_group": "Cmcm", "share_of_atoms": 0.333, "formation_energy_eV_per_atom": -0.5, "structure_is_from": "the Materials Project"}, {"formula": "Hf", "share_of_atoms": 0.167}], "energy_above_that_mixture_meV_per_atom": 1}, "notes_on_the_results": {"notes": ["The relaxed crystal is itself among the listed phases, one from Alexandria.", "No lower state came from starting with parallel or opposed spins."]}, "run_times": {"relaxation_and_ground_state": ["The learned potential PET-OMat, first guess at the structure, which DFT may not use (6 atoms): 7 s on 4 vCPUs (AMD EPYC).", "r²SCAN single point, 11 runs: from 8 s (6 atoms, 7×7×7 k-mesh, light settings) to 26 s (12 atoms, 196 k-points, spin-polarised, light settings) on 4 vCPUs (AMD EPYC), summing to 2.5 min.", "r²SCAN single point, 3 runs (12 atoms, spin-polarised, light settings): from 16 s (196 k-points) to 51 s (256 k-points) on 16 vCPUs (AMD EPYC), summing to 2.0 min.", "r²SCAN relaxation (6 atoms, 432 k-points, 4 steps): 14 s on 4 vCPUs (AMD EPYC).", "r²SCAN single point with band energies (6 atoms, 8×8×8 k-mesh, bands at 247 k-points): 16 s on 4 vCPUs (AMD EPYC).", "r²SCAN single point with density of states (6 atoms, 6×6×6 k-mesh, 12×12×12 k-mesh for the density of states): 9 s on 4 vCPUs (AMD EPYC).", "r²SCAN+SOC single point with density of states (6 atoms, 6×6×6 k-mesh, 12×12×12 k-mesh for the density of states): 17 s on 16 vCPUs (AMD EPYC).", "Together these used 49 vCPU-minutes."]}}